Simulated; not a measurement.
{"formula": "Na2BaPuCl8", "space_group": "P2/m", "property": "electric field gradients and quadrupole couplings", "method": {"name": "r²SCAN+U (U = 1 eV on Pu)", "program": "dft", "known_error": "In our tests on 74 crystals, none a known magnet or with a U, 83 quadrupole couplings lay typically 10% from the measured ones, but small ones can be far off, and in four salts with nearly degenerate d orbitals Fe's Mössbauer splittings were mostly 1.6 to 3 times too large."}, "notes": ["The gradients are for atoms at rest. Vzz is the tensor's principal value of largest size. A coupling is the size of eQVzz/h, for the isotope's tabulated quadrupole moment Q (Stone, IAEA, INDC(NDS)-0833, 2021). A site's number counts its element's sites in the structure's order.", "Spin–orbit coupling is left out, which can move the gradients at and beside Pu. In our tests it moved some heavy elements' by next to nothing, and Bi's in Bi₂Se₃ by over half.", "The gradients are those of the magnetic state, whose order, uneven filling of the orbitals or slight distortion can give a site a gradient or an asymmetry that the structure's symmetry forbids. Where it makes a site's atoms differ, the largest is given. An NQR line leaves out the hyperfine field of that order, which would split it.", "The remaining notes are on the crystal's structure and ground state.", "r²SCAN+U can choose the wrong magnetic order, or give one to a crystal that really has none."], "caution": "Some of these results are doubtful; see the notes after them.", "structure": {"cell": {"a": 6.197, "b": 8.914, "c": 6.637, "beta": 89.1}, "sites": [["Na", "2i", 0, 0.2381, 0], ["Ba", "1g", 0.5, 0, 0.5], ["Pu", "1h", 0.5, 0.5, 0.5], ["Cl", "2m", 0.1106, 0, 0.7618], ["Cl", "2n", 0.1706, 0.5, 0.7469], ["Cl", "4o", 0.3475, 0.289, 0.2664]], "relaxed_in": "r²SCAN+U (U = 1 eV on Pu)", "starting_structure": "a calculated one from the Alexandria database"}, "values": {"sites": {"Na": {"Vzz_1e21_V_per_m2": 0.56, "asymmetry": 0.46, "isotope": "23Na", "quadrupole_coupling_size_MHz": 1.4, "highest_NQR_line_MHz": 0.727}, "Ba": {"Vzz_1e21_V_per_m2": -14.2, "asymmetry": 0.7, "isotope": "137Ba", "quadrupole_coupling_size_MHz": 81.1, "highest_NQR_line_MHz": 43.7}, "Pu": {"Vzz_1e21_V_per_m2": null}, "Cl1": {"Vzz_1e21_V_per_m2": -2.22, "asymmetry": 0.46, "Vzz_axis": "at 56° to its shortest bond (to Na)", "isotope": "35Cl", "quadrupole_coupling_size_MHz": 4.39, "highest_NQR_line_MHz": 2.27}, "Cl2": {"Vzz_1e21_V_per_m2": 7.12, "asymmetry": 0.26, "Vzz_axis": "towards a neighbouring Pu", "isotope": "35Cl", "quadrupole_coupling_size_MHz": 14.1, "highest_NQR_line_MHz": 7.11}, "Cl3": {"Vzz_1e21_V_per_m2": 5.5, "asymmetry": 0.81, "Vzz_axis": "towards a neighbouring Pu", "isotope": "35Cl", "quadrupole_coupling_size_MHz": 10.9, "highest_NQR_line_MHz": 5.99}}}, "ground_state": {"method": "r²SCAN+U", "program": "dft", "energy_above_hull_meV_per_atom": 68, "magnetic_order": "ferromagnetic", "kind_of_order_is_decided_in_this_method": false}, "notes_on_the_results": {"notes": ["In 10²¹ V/m², Vzz comes out as −30.7 (asymmetry 0.45) at Pu. That isn't given as a value, since the f shell may be partly filled, and this calculation can't be relied on for which of its orbitals are filled.", "By Löwdin's projections, Cl1's p orbital along the axis of Vzz holds 1.90 electrons, and the two across it 1.88 each on average; Cl2's p orbital along the axis of Vzz holds 1.72 electrons, and the two across it 1.85 each on average; Cl3's p orbital along the axis of Vzz holds 1.74 electrons, and the two across it 1.83 each on average. These counts move charge from anions to cations, so they compare only between sites with like neighbours, and to about 0.03 electron. In our tests an imbalance of under 0.2 electron followed the gradient poorly.", "Where the asymmetry is near 1, Vzz's sign and axis say little.", "The remaining notes are on the crystal's structure and ground state.", "The ground state's moments on plutonium are the spins alone, without the orbital moments that spin–orbit coupling brings. The real moments on plutonium, and their order, may be quite different, or they may vanish.", "The magnetic order is undecided, since the lowest states are too close to rank with confidence.", "The electrons with a U may settle in several states, and this is the lowest that a search found in this cell."]}, "run_times": {"this_property": ["r²SCAN+U single point with electric field gradients (12 atoms, 96 k-points, spin-polarised): 52 s on 16 vCPUs (Intel Xeon).", "r²SCAN+U single point (12 atoms, 96 k-points, spin-polarised): 42 s on 16 vCPUs (Intel Xeon).", "Together these used 25 vCPU-minutes."]}}